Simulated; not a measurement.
{"capacitor": "A film of polar (Pca2₁) Hf₀.₅Zr₀.₅O₂ (001), 8 cation planes thick, at the polar bulk's lattice, between N-ended HfN(111) electrodes", "model": "It's a periodic stack at 0 K, which starts as one domain with abrupt, coherent interfaces, though the search may move their outermost anions. One slab of the electrode joins the film's top to the next image's bottom, which shorts the capacitor. The cell's area is 79.2 Å², each plane has 6 of the film's cations, and the electrodes are strained onto it. The alloy is one ordered arrangement, with the same composition in every layer, so its gap can differ from a random alloy's. Unless a change is named, the film starts stoichiometric, with each face ending in half of a plane of O, one for each outermost cation. Polarisation is counted from the cubic fluorite's, with every O kept between its two planes of cations.", "method": "Plane-wave PAW DFT in VASP 6.6.1 at 520 eV, with 2 irreducible k-points, Gaussian smearing of 0.15 eV and no spin. For each face the learned potential PET-MAD proposed structures, from a basin-hopping search of the registry and the outermost atoms' places, at one orientation of the electrode. Where it found several low ones, they were ranked by three DFT steps each, in a film of 6 cation planes whose middle was held as in the bulk. The whole stack's atoms and its third cell vector were then relaxed in r²SCAN+rVV10, with PET-MAD proposing the steps. Every other method is a single point on that structure. A barrier is the distance from the Fermi level to the film's band edge, extrapolated to its outermost cations along the straight line of the electrostatic potential at its middle's atoms, whose slope is the field. In a polar (001) fluorite that line is fitted with a tail from each face, which falls to 31% a plane, so its field is the one that the middle would have without the faces' distortions. r²SCAN+rVV10's edges are those of a crystal that repeats the film's middle, on a Γ-centred mesh and without spin–orbit coupling. Each other method's edges are those, moved by its difference from r²SCAN+rVV10 in the bulk. r²SCAN+rVV10, PBEsol, LDA and RPBE, whose gaps are too small, are each self-consistent in the whole stack, as is TASK, whose gap is wider. The values with HSE06's edges keep r²SCAN+rVV10's potential and Fermi level in the stack. The polarisation is the Berry phase of the crystal that repeats the middle, and the displacement field adds the electrons' response to the film's field, by PBEsol's optical permittivity. A layer's offset is null where it lacks a fifth or more of the bulk's anions. A contact is a pair within 1.2 times the sum of its covalent radii, and isn't a bond where anions lie between two metals.", "known_errors": "These ideal interfaces miss our marks against measured ones, which are rough, oxidised and full of defects. Our 52 barriers with HSE06's edges are a mean of 0.6 eV (28%) off, counting three that we couldn't calculate as wholly wrong, and their changes between electrodes 0.47 eV (94%), with 71% of signs right. In GaN the Fermi level always came out too near the valence band, by up to 1.2 eV. In our own tests, HSE06 in the whole stack differed from its edges alone by a mean of 0.15 eV, and by up to 0.7 (25%). An electrode twice as thick moved two stacks' barriers by up to 0.07 eV (3%), and Quantum ESPRESSO matched VASP's PBEsol barriers to a mean of 0.01 eV (under 1%). The barriers' changes on switching also miss our mark. Eight are a mean of 0.7 eV (130%) from measured ones, which is worse than guessing no change. SrRuO₃'s screening length on BaTiO₃ is 2.1 and 3.4 times two measured ones. An electrode twice as thick moved two stacks' changes by 0.05 eV (14 and 10%). Faces of nearly the same energy can have very different barriers, and the search can miss a lower one. Between HfO₂, Hf₀.₅Zr₀.₅O₂ and ZrO₂ on one electrode, beyond the usual shift between those films, 30% of the barriers differed by over 0.25 eV (14% of their mean), and the worst by 2.5 eV, which can reverse the change on switching. So such a difference may come from the face that was found, and not from the film or electrode.", "numerical_checks": "The relaxation took 8 DFT points, and left a largest force of 0.035 eV/Å. With the faces' tails fitted, r²SCAN+rVV10's voltage across the film, as the top's barrier less the bottom's, is -0.75 V, where a plain line gives -0.78. A single point with spin ended with moments of up to 0.18 µB, on Zr, and an energy 0.066 eV a cell lower. A finer k-mesh moves PBEsol's barriers by up to 0.021 eV (0.5% of its gap), and the voltage across the film from -0.639 to -0.603 V (by 6%). Spin moves r²SCAN+rVV10's barriers by up to 0.135 eV (2.9% of its gap), and the voltage across the film from -0.748 to -0.682 V (by 9%).", "doubts": ["The electrode is strained by up to 5.3%."], "the_film's_bulk": {"lattice": "stress-free", "atoms_in_its_cell": 12, "that_cell's_r²SCAN+rVV10_edges_A": [5.245, 5.035, 5.057], "angles_deg": [90.0, 90.0, 90.0], "gaps_eV": {"r²SCAN+rVV10": 4.59, "PBEsol": 4.03, "LDA": 3.97, "RPBE": 4.14, "TASK": 5.33, "HSE06": 5.75}, "the_polar_phase's_r²SCAN+rVV10_polarisation_across_the_film_uC_per_cm2": 54.7, "its_PBEsol_optical_permittivity": 5.22}, "the_electrodes": {"crystal": "rock-salt HfN", "face": "N-ended HfN(111)", "r²SCAN+rVV10_bulk_a_b_c_A": [4.513, 4.513, 4.513], "principal_strains_to_fit_the_film_percent": [-5.1, -5.3], "atomic_planes": 11, "atoms_in_its_first_plane": {"N": 10}}, "on_switching": {"about": "The downward state is the upward one inverted. Each polarity has its own lowest interfaces, so these include any change in their bonding or registry, which a real electrode may not follow. The effective screening length is ε₀ times the barrier's change over the displacement field's, and is negative where that bonding outweighs the imperfect screening.", "either_electrode": {"electron_barrier_with_the_polarisation_pointing_away_less_towards_it_eV": {"r²SCAN+rVV10": 0.75, "PBEsol": 0.64, "LDA": 0.6, "RPBE": 0.63, "TASK": 0.92, "the_methods_agree_in_sign": "yes", "PBEsol_on_a_finer_k-mesh": 0.6, "r²SCAN+rVV10_with_spin": 0.68}, "r²SCAN+rVV10_effective_screening_length_A": 0.071}}, "polarised_upwards": {"outcome": "It stays polar, with 89% of the bulk's polarisation across its middle.", "between_the_outermost_cation_planes_A": 17.61, "barriers_at_the_bottom_and_top_eV": {"HSE06's edges on r²SCAN+rVV10's line-up": {"for_electrons": [1.72, 0.98], "for_holes": [4.0, 4.75]}, "r²SCAN+rVV10": {"for_electrons": [1.3, 0.55], "for_holes": [3.27, 4.02]}, "PBEsol": {"for_electrons": [1.12, 0.48], "for_holes": [2.89, 3.53]}, "LDA": {"for_electrons": [1.08, 0.48], "for_holes": [2.87, 3.47]}, "RPBE": {"for_electrons": [1.13, 0.5], "for_holes": [2.99, 3.62]}, "TASK": {"for_electrons": [1.52, 0.6], "for_holes": [3.79, 4.7]}, "PBEsol_on_a_finer_k-mesh": {"for_electrons": [1.1, 0.49], "for_holes": [2.91, 3.51]}, "r²SCAN+rVV10_with_spin": {"for_electrons": [1.37, 0.69], "for_holes": [3.2, 3.88]}}, "upward_field_in_the_film_MV_per_cm": {"r²SCAN+rVV10": -4.2, "PBEsol": -3.6, "LDA": -3.4, "RPBE": -3.6, "TASK": -5.2}, "r²SCAN+rVV10_in_the_middle": {"upward_polarisation_of_its_structure_at_no_field_uC_per_cm2": 48.7, "upward_displacement_field_uC_per_cm2": 46.7, "strain_across_the_film_percent": 0.2}, "r²SCAN+rVV10_cation_planes_from_the_bottom": {"height_A": [0.0, 2.5, 5.05, 7.58, 10.12, 12.65, 15.19, 17.61], "cations'_offset_above_their_layer's_anions_A": [null, 0.25, 0.27, 0.26, 0.27, 0.26, 0.27, null], "that_offset_in_the_bulk_A": [0.29, 0.29, 0.29, 0.29, 0.29, 0.29, 0.29, 0.29], "states_at_the_Fermi_level_per_eV_and_cation": [0.00024, 1.9e-05, 1.3e-05, 0.0002, 0.00086, 0.015, 0.2, 0.24], "cations'_mean_Bader_charge_e": [2.62, 2.67, 2.67, 2.67, 2.67, 2.67, 2.64, 2.54]}, "r²SCAN+rVV10_interfaces": {"bottom": {"outermost_cations_to_the_electrode's_first_plane_A": 3.92, "that_plane's_buckling_A": 0.36, "outermost_non-metals'_heights_beyond_those_cations_A": {"O": [1.18, 1.19, 1.19, 1.19, 1.24, 1.24]}, "contacts_from_the_film_to_the_electrode": [{"pair": "O–Hf", "per_nm2": 7.6, "shortest_and_mean_A": [2.17, 2.2]}, {"pair": "Hf–Hf", "per_nm2": 5.0, "shortest_and_mean_A": [3.24, 3.68]}, {"pair": "Zr–Hf", "per_nm2": 6.3, "shortest_and_mean_A": [3.26, 3.87]}], "Bader_charge_of_the_electrode's_nearer_half_e_per_nm2": 2.11, "outermost_non-metals'_mean_Bader_charges_e": {"O": -1.3}, "search": "PET-MAD relaxed 192 structures, and DFT tried 4. In J/m² over the chosen one they had 0.00, 0.01, 0.06, 0.08 in r²SCAN+rVV10, roughly, and 0.00, 0.01, 0.06, 0.07 on PET-MAD."}, "top": {"outermost_cations_to_the_electrode's_first_plane_A": 3.32, "that_plane's_buckling_A": 2.88, "outermost_non-metals'_heights_beyond_those_cations_A": {"O": [0.14, 0.66, 0.99, 0.99, 1.02, 1.43]}, "contacts_from_the_film_to_the_electrode": [{"pair": "Hf–N", "per_nm2": 2.5, "shortest_and_mean_A": [2.04, 2.04]}, {"pair": "Zr–N", "per_nm2": 2.5, "shortest_and_mean_A": [2.07, 2.2]}, {"pair": "O–Hf", "per_nm2": 3.8, "shortest_and_mean_A": [2.08, 2.13]}, {"pair": "Hf–Hf", "per_nm2": 6.3, "shortest_and_mean_A": [3.17, 3.6]}, {"pair": "Zr–Hf", "per_nm2": 6.3, "shortest_and_mean_A": [3.28, 3.56]}], "the_film_is_reconstructed_here": "Its atoms under the outermost cations lie up to 0.5 Å from the bulk's sites.", "Bader_charge_of_the_electrode's_nearer_half_e_per_nm2": -1.02, "outermost_non-metals'_mean_Bader_charges_e": {"O": -1.3}, "search": "PET-MAD relaxed 192 structures, and DFT tried 4. In J/m² over the chosen one they had 0.02, 0.05, 0.00, 0.00 in r²SCAN+rVV10, roughly, and -0.10, -0.01, 0.00, 0.04 on PET-MAD."}}, "r²SCAN+rVV10_structure": {"formula": "O96Hf74Zr24N60", "cell_A": [[5.245, 0.0, 0.0], [0.005, 15.105, 0.0], [0.761, -3.35, 38.496]], "only_these_atoms_are_printed": "those from 0.7 Å inside the outermost cations' planes to 3.7 Å outside", "atoms_x_y_z_A": "Hf 5.06 9.15 -3.00; Hf 2.38 13.85 -2.99; Hf 5.08 3.26 -2.98; O 1.07 3.76 -1.24; O 3.83 3.67 -1.24; O 1.11 9.04 -1.19; O 3.84 8.88 -1.19; O 1.18 13.84 -1.19; O 3.70 13.76 -1.18; Zr 2.49 7.87 -0.11; Zr 2.46 2.75 -0.10; Hf 5.09 14.81 -0.04; Hf 5.09 4.82 0.00; Zr 2.48 12.78 0.10; Hf 5.11 9.88 0.15; O 3.33 5.99 0.53; O 3.33 0.93 0.60; O 0.68 1.53 0.62; O 0.72 6.62 0.64; Hf 5.17 7.24 17.29; Zr 2.39 10.56 17.52; Hf 0.25 2.73 17.55; Zr 2.80 4.90 17.66; Zr 2.65 15.01 17.74; O 1.76 6.69 17.75; Hf 5.12 12.64 17.87; O 4.18 10.99 18.27; O 1.46 1.27 18.59; O 1.62 12.10 18.60; O 4.34 5.99 18.63; N 3.94 3.19 18.77; N 1.30 3.99 18.78; O 4.04 14.10 19.03; Hf 2.40 2.67 20.04; Hf 5.02 4.61 20.06; Hf 4.05 14.14 21.12"}}, "notes_on_the_results": {"doubts": ["In this stack, the bottom electrode's plane 2, counted from the film, rearranged, with atoms 0.9 Å (rms) from its crystal's sites.", "In this stack, the top electrode's planes 1 and 2, counted from the film, rearranged, with atoms up to 1.5 Å (rms) from its crystal's sites.", "In this stack, spin moves r²SCAN+rVV10's barriers by up to 0.135 eV (2.9% of its gap), and the voltage across the film from -0.748 to -0.682 V (by 9%)."]}, "run_times": ["r²SCAN+rVV10 relaxation of the film's bulk crystal in VASP (12 atoms): 974 s on 32 vCPUs (AMD EPYC).", "r²SCAN+rVV10, PBEsol, LDA, RPBE, TASK band edges of the film's bulk crystal in VASP (12 atoms): 110 s on 32 vCPUs (AMD EPYC).", "HSE06 band edges of the film's bulk crystal in VASP (12 atoms): 2,856 s on 32 vCPUs (AMD EPYC).", "r²SCAN+rVV10 Berry phases and PBEsol optical permittivity of the film's bulk crystal in VASP (12 atoms): 1,084 s on 32 vCPUs (AMD EPYC).", "r²SCAN+rVV10 relaxation of an electrode's bulk crystal in VASP (8 atoms): 1,082 s on 16 vCPUs (AMD EPYC).", "search for an interface's structure with the learned potential PET-MAD, 2 runs (182 atoms): 1,170 to 1,609 s each on 32 vCPUs (AMD EPYC, Intel Xeon).", "first relaxation of a capacitor with the learned potential PET-MAD, 8 runs (218 to 254 atoms): 16 to 30 s each on 8 vCPUs (AMD EPYC, Intel Xeon).", "r²SCAN+rVV10 relaxation of a capacitor in VASP, with steps from PET-MAD, 8 runs (218 to 254 atoms): 3,667 to 10,401 s each on 32 vCPUs (AMD EPYC, Intel Xeon).", "r²SCAN+rVV10 single point of a capacitor in VASP, with Bader charges by critic2 (254 atoms): 4,104 s on 32 vCPUs (AMD EPYC).", "PBEsol, LDA, RPBE single points of a capacitor in VASP (254 atoms): 3,877 s on 32 vCPUs (AMD EPYC).", "PBEsol single point of a capacitor in VASP (254 atoms): 5,430 s on 32 vCPUs (AMD EPYC).", "r²SCAN+rVV10 single point of a capacitor with spin in VASP (254 atoms): 7,403 s on 32 vCPUs (AMD EPYC).", "TASK single point of a capacitor in VASP (254 atoms): 2,627 s on 32 vCPUs (AMD EPYC).", "r²SCAN+rVV10 band edges and Berry phase of a crystal that repeats the film's middle in VASP (12 atoms): 118 s on 32 vCPUs (AMD EPYC)."]}